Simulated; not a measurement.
{"formula": "Ba(H2PO2)2", "space_group": "Ccce", "property": "band gap under pressure", "method": {"name": "r²SCAN+rVV10, from cells of slightly less and more volume with the shape and atoms relaxed, at 0 K", "program": "dft", "known_error": "In our tests of r²SCAN on nine mostly stiff crystals without moments, the gap's dE/d ln V was on average 1.0 eV from the measured one and its dE/dP 7 meV per GPa, though a soft crystal's error per GPa can be many times that."}, "notes": ["Its molecules, chains or layers are only weakly bound to one another, so the modulus, and any slope per GPa, is rough.", "The remaining notes are on the crystal's structure and ground state.", "The gap in r²SCAN+rVV10 is typically 20 to 30% too narrow, by our tests."], "caution": "Some of these results are doubtful; see the notes after them.", "values": {"gap_slope_with_pressure_meV_per_GPa": -332, "gap_slope_with_log_volume_eV": 5.17, "least_direct_gap_slope_with_log_volume_eV": 4.81, "hydrostatic_bulk_modulus_GPa": 15.6}, "structure": {"origin_choice": 2, "cell": {"a": 6.259, "b": 15.062, "c": 6.125}, "sites": [["Ba", "4a", 0, 0.25, 0.25], ["H", "16i", 0.1208, 0.0436, 0.6195], ["P", "8f", 0, 0.6021, 0.25], ["O", "16i", 0.1497, 0.1543, 0.896]], "relaxed_in": "r²SCAN+rVV10", "starting_structure": "a measured one from the Crystallography Open Database"}, "ground_state": {"method": "r²SCAN+rVV10", "program": "dft", "energy_above_hull_meV_per_atom": 53, "band_gap_eV": 5.47, "magnetic_order": "none"}, "notes_on_the_results": {"notes": ["With 2% less and more volume (steps of 0.02 in ln V), and the shape and atoms relaxed, the pressure changes by +0.34 and −0.29 GPa, which is a bulk modulus of 15.6 GPa. Each 1% of volume changes a by −0.02%, b by 0.88% and c by 0.15%.", "The r²SCAN+rVV10 gap changes by −105 meV when squeezed and by +102 meV when stretched, so dE/d ln V is 5.17 eV and dE/dP is −332.3 meV per GPa.", "The least direct gap changes by −98 meV when squeezed and by +95 meV when stretched, so its dE/d ln V is 4.81 eV and its dE/dP is −309.1 meV per GPa.", "In this method a strain lowers the structure's energy, so it is mechanically unstable, and these results are for it with its symmetry kept."]}, "run_times": {"this_property": ["r²SCAN+rVV10 relaxation in a fixed cell, 6 runs (22 atoms, 144 k-points): from 11 s (1 step) to 29 s (6 steps) on 16 vCPUs (AMD EPYC), summing to 1.9 min.", "r²SCAN+rVV10 single point with band energies, 3 runs (22 atoms, 36 k-points, bands at 30 k-points): 7 to 11 s each on 16 vCPUs (AMD EPYC), summing to 28 s.", "Together these used 38 vCPU-minutes."]}}